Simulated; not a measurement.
{"formula": "Ba2YScO5", "space_group": "Cmc2_1", "property": "Bader charges", "method": {"name": "r²SCAN, with Bader's analysis of the density", "program": "our DFT code", "known_error": "In our tests on over 100 crystals, our DFT code's and VASP's mean charges of an element differed by 0.01 e in the median, and by about 0.3 e at most, in perchlorates, where our DFT code's match a calculation with all the electrons."}, "notes": ["Sites are numbered by element in the order of the structure's list, and are given only where an element's atoms differ by 0.05 e or more.", "A Bader charge is not an oxidation state: in a salt it's usually smaller, and in an alloy it also counts how the atoms share the space.", "Our own script averages the atoms' charges, and gives any maximum of the density on a bond between two like atoms of a non-metal or metalloid to those atoms.", "The remaining notes are on the crystal's structure and ground state.", "The gap in r²SCAN is typically 20 to 30% too narrow, by our tests."], "values": {"mean_charges_e": {"Ba": 1.52, "Y": 2.17, "Sc": 2.01, "O": -1.44}, "charges_of_unlike_sites_e": {"O1": -1.42, "O2": -1.47, "O3": -1.47, "O4": -1.46, "O5": -1.4}, "mean_basin_volumes_Å3": {"Ba": 23.5, "Y": 12.8, "Sc": 9.3, "O": 16.0}}, "structure": {"cell": {"a": 3.592, "b": 14.091, "c": 11.772}, "sites": [["Ba", "4a", 0, 0.0973, 0], ["Ba", "4a", 0, 0.1484, 0.3824], ["Y", "4a", 0, 0.2147, 0.6642], ["Sc", "4a", 0, 0.4754, 0.23], ["O", "4a", 0, 0.0504, 0.6549], ["O", "4a", 0, 0.2772, 0.0373], ["O", "4a", 0, 0.3215, 0.2793], ["O", "4a", 0, 0.375, 0.686], ["O", "4a", 0, 0.4906, 0.8917]], "relaxed_in": "r²SCAN", "starting_structure": "a calculated one from the Alexandria database"}, "ground_state": {"method": "r²SCAN", "program": "our DFT code", "energy_above_hull_meV_per_atom": 56, "magnetic_order": "none"}, "run_times": {"this_property": ["Our DFT code, r²SCAN single point with Bader charges (18 atoms, 180 k-points): 54 s on 4 vCPUs (AMD EPYC)."]}}